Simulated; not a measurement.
{"formula": "HgPt2Se3", "space_group": "P-3m1", "property": "plasma frequency and Fermi velocity", "method": {"name": "r²SCAN", "program": "The DFT code and BoltzTraP2 26.3.1", "known_error": "In our tests on 28 metals, its plasma frequencies missed the measured ones by 13% in the median and were mostly too high, most of all in the magnets Fe and FeSn, at 1.7 and 2.6 times the measured."}, "notes": ["BoltzTraP2 interpolated the bands from 14475 irreducible k-points. The sums over the Fermi surface are at 300 K, without spin–orbit coupling. The plasma frequency is Drude's, unscreened. All electrons are taken to have one mean free path λ, which isn't calculated. Correlations that make electrons heavier are left out."], "structure": {"cell": {"a": 7.433, "c": 5.399}, "sites": [["Hg", "2d", "1/3", "2/3", 0.3475], ["Pt", "1a", 0, 0, 0], ["Pt", "3e", 0.5, 0, 0], ["Se", "6i", 0.1723, 0.8277, 0.7639]], "relaxed_in": "r²SCAN", "starting_structure": "a calculated one from the Materials Project"}, "values": {"plasma_frequency_eV": 1.76, "rms_fermi_velocity_1e5_m_per_s": 4.63, "resistivity_times_mean_free_path_1e-16_ohm_m2": 82.8, "lowest_plasma_frequency_eV": 1.38, "highest_plasma_frequency_eV": 1.92, "resistivity_times_mean_free_path_along_best_axis_1e-16_ohm_m2": 71.5, "resistivity_times_mean_free_path_along_worst_axis_1e-16_ohm_m2": 121}, "ground_state": {"method": "r²SCAN", "program": "dft", "energy_above_hull_meV_per_atom": 0, "magnetic_order": "none"}, "notes_on_the_results": {"notes": ["The plasma frequency is 1.92 eV in the ab plane and 1.38 along c, with a root mean square of 1.76. On their own k-mesh, these sums have 0.12 states per eV and atom at the Fermi level.", "The resistivity times λ is 71.5 × 10⁻¹⁶ Ω m² in the ab plane and 121 along c, with a harmonic mean of 82.8."]}, "run_times": {"this_property": ["r²SCAN single point with band energies, 27 runs (12 atoms, 243 k-points): from 12 s (bands at 53 k-points) to 77 s (bands at 1,316 k-points) on 16 vCPUs (AMD EPYC), summing to 22 min.", "BoltzTraP2, band interpolation and Boltzmann transport, 5 runs (12 atoms, 2 bands): from 3 s (53 irreducible k-points) to 16 s (1,791 irreducible k-points) on 4 vCPUs (AMD EPYC), summing to 30 s.", "BoltzTraP2, band interpolation and Boltzmann transport, 2 runs (12 atoms, 2 bands): 1.9 min (5,095 irreducible k-points) and 20 min (14,475 irreducible k-points) on 32 vCPUs.", "Together these used 18 vCPU-hours."]}}